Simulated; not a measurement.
{"formula": "Cu2AuIn4", "space_group": "R-3m", "property": "relaxed structure and formation energy", "method": {"name": "r²SCAN", "program": "dft", "known_error": "On alloys and other crystals with few anions or none in our tests, it missed measured formation enthalpies by 0.05 eV per atom and volumes by 1.5% on average. Its competing phases and elements may have used any of our builds. Put on one zero, their energies agreed within 0.13 meV per atom in nine of ten, but about one magnetic run in fifty ended in another state."}, "notes": ["A learned potential took the relaxation's first steps, and DFT finished it. No distortion of lower symmetry was looked for, except any that an order of spins or orbitals brings, so the crystal may be unstable against one.", "The values with spin–orbit coupling rest on a further run, with no atom moved. All the others leave it out.", "The hull is built from a list of measured and predicted phases of these elements, in the same method. Most of those were relaxed by a learned potential and then loosely by DFT, which in a few left the potential's cell as it was.", "In our tests the cohesive energies of 22 transition metals missed by 0.4 eV per atom on average, and a compound carries its elements' errors in proportion.", "The states at the Fermi level are averaged over about 0.1 eV.", "A label such as In1 counts that element's sites, in the structure's order.", "The formation energy is relative to fcc Cu, fcc Au and tetragonal In.", "Our list of phases has no other structure of this formula, so none was compared."], "values": {"formation_energy_eV_per_atom": -0.12, "energy_above_hull_meV_per_atom": 48, "cohesive_energy_eV_per_atom": 3.09, "band_gap_eV": 0.0, "states_at_fermi_level_per_eV_per_atom": 0.33, "unenhanced_sommerfeld_coefficient_mJ_per_K2_per_mol_of_atoms": 0.79, "density_g_per_cm3": 9.03, "volume_Å3_per_atom": 20.58, "magnetic_order": "none", "formation_energy_with_spin_orbit_eV_per_atom": -0.126, "band_gap_with_spin_orbit_eV": 0.0, "states_at_fermi_level_with_spin_orbit_per_eV_per_atom": 0.34, "dimensions_of_bonding": 3, "is_polar": false, "nearest_neighbours_Å": {"Cu–Au": 2.6, "Cu–In": 2.67}, "neighbours": {"Cu": "1 Au at 2.60 Å and 7 In (3 at 2.67, 1 at 2.74 and 3 at 2.76 Å)", "Au": "2 Cu at 2.60 Å (180° apart) and 6 In at 2.88 Å", "In1": "4 Cu (3 at 2.67 and 1 at 2.74 Å) and 6 In (3 at 3.06 and 3 at 3.28 Å)", "In2": "3 Cu at 2.76 Å, 3 Au at 2.88 Å and 3 In at 3.28 Å"}, "lowest_mixture_of_other_formulas": [{"formula": "CuIn", "space_group": "P6/mmm", "share_of_atoms": 0.571, "formation_energy_eV_per_atom": -0.061, "structure_is_from": "Alexandria"}, {"formula": "AuIn2", "space_group": "Fm-3m", "share_of_atoms": 0.429, "formation_energy_eV_per_atom": -0.312, "structure_is_from": "the Materials Project"}], "energy_above_that_mixture_meV_per_atom": 48}, "structure": {"cell": {"a": 4.322, "c": 26.721}, "sites": [["Cu", "6c", 0, 0, 0.0974], ["Au", "3a", 0, 0, 0], ["In", "6c", 0, 0, 0.1999], ["In", "6c", 0, 0, 0.3868]], "relaxed_in": "r²SCAN", "before_relaxation": {"source": "a calculated one from the Alexandria database", "space_group": "C2/m", "cell": {"a": 7.594, "b": 4.396, "c": 9.415, "beta": 106.28}, "sites": [["Cu", "4i", 0.0965, 0, 0.2921], ["Au", "2a", 0, 0, 0], ["In", "4i", 0.2007, 0, 0.5995], ["In", "4i", 0.3865, 0, 0.16]]}}, "notes_on_the_results": {"notes": ["The crystal's relaxation began in space group C2/m with 7 atoms in the primitive cell, and ended within 0.03 Å of the higher symmetry of space group R-3m.", "No lower state came from starting with parallel spins."]}, "run_times": {"relaxation_and_ground_state": ["The learned potential PET-MAD, first guess at the structure, which DFT may not use (7 atoms): 14 s on 4 vCPUs (AMD EPYC).", "r²SCAN single point, 4 runs (7 atoms): from 11 s (240 k-points, light settings) to 23 s (240 k-points, spin-polarised, light settings) on 4 vCPUs (AMD EPYC), summing to 65 s.", "r²SCAN relaxation, 2 runs (7 atoms): 14 s (288 k-points, 7 steps) and 21 s (720 k-points, 6 steps) on 16 vCPUs (AMD EPYC).", "r²SCAN single point with band energies (7 atoms, 324 k-points, bands at 458 k-points): 14 s on 16 vCPUs (AMD EPYC).", "r²SCAN single point with density of states (7 atoms, 144 k-points, 1,152-point k-mesh for the density of states): 10 s on 16 vCPUs (AMD EPYC).", "r²SCAN+SOC single point with density of states (7 atoms, 144 k-points, 1,152-point k-mesh for the density of states): 31 s on 16 vCPUs (Intel Xeon).", "Together these used 29 vCPU-minutes."]}}